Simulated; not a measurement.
{"formula": "Hg2AuInS4", "space_group": "I-42m", "property": "orbital make-up of the electronic states", "method": {"name": "r²SCAN+rVV10, with Löwdin's projections of the states", "program": "our DFT code", "known_error": "In our tests on 61 crystals, our DFT code and VASP agreed within 0.05 eV on a centre and 1 point on a share nine times in ten, but another choice of orbitals often changes a share by 10 to 60% of itself, and typically moves a centre by 0.1 eV, or by 0.3 for an early metal's d and 0.7 for a metal's p."}, "notes": ["Our DFT code projects the states on free atoms' orbitals, made orthogonal by Löwdin's method, and our own script averages over energy, so counts and shares are approximate.", "A shell's centre is the mean energy of the middle 80% of its filled states, over all its element's atoms, and its marks are the means around their 10% and 90% points. Its count includes its share of the bonds, so a formally empty shell has one too.", "Energies are from the Fermi level, and states are counted down to −12 eV, or −17 for Hg 5d, In 5s, In 5p and S 3p. A shell may have gaps between its marks, so its centre is a mean and needn't be a level. Weight in a distant band can pull a mark far out, and the centre too.", "Densities of states are of both spins, and are converged to about 5%, except beside narrow peaks and in dips. Those at the Fermi level are averaged over about 0.1 eV, so beside a steep edge they take in its tail.", "The rest of the states lies in shells that aren't named, such as most elements' outer s, or in no orbital, as between the atoms. Most metals' empty p shells aren't projected on, so their neighbours' counts and shares take in part of that weight.", "These states are calculated without spin–orbit coupling, which would split Au 5d, Hg 5d and In 5p.", "The remaining notes are on the crystal's structure and ground state.", "The ground state's two gaps alone don't show whether spin–orbit coupling has inverted the bands."], "caution": "The crystal's structure or ground state is in some doubt; see the notes after the results.", "structure": {"cell": {"a": 5.829, "c": 11.639}, "sites": [["Hg", "4d", 0, 0.5, 0.25], ["Au", "2a", 0, 0, 0], ["In", "2b", 0, 0, 0.5], ["S", "8i", 0.2491, 0.2491, 0.3803]], "relaxed_in": "r²SCAN+rVV10", "starting_structure": "a calculated one from the Alexandria database"}, "values": {"filled_shells": {"Hg 5d": {"electrons_per_atom": 9.9, "centre_eV": -6.97, "lower_mark_eV": -7.4, "upper_mark_eV": -5.1}, "Au 5d": {"electrons_per_atom": 9.7, "centre_eV": -3.01, "lower_mark_eV": -4.8, "upper_mark_eV": -0.8}, "In 5s": {"electrons_per_atom": 1.0, "centre_eV": -7.27, "lower_mark_eV": -13.9, "upper_mark_eV": -3.2}, "In 5p": {"electrons_per_atom": 1.5, "centre_eV": null, "lower_mark_eV": null, "upper_mark_eV": -1.9}, "S 3p": {"electrons_per_atom": 4.8, "centre_eV": -3.46, "lower_mark_eV": -6.6, "upper_mark_eV": -0.9}}, "states_at_the_fermi_level_per_eV_per_atom": 0.006, "mean_states_per_eV_per_atom_in_ranges_from_the_fermi_level": {"−1.5 to 0 eV": 0.54, "−0.3 to 0 eV": 0.12, "0 to 0.3 eV": 0.003, "0 to 1.5 eV": 0.04}, "shares_at_the_fermi_level_percent": {"S 3p": 65, "Au 5d": 26, "Hg 5d": 5, "the rest": 4}, "states_at_the_fermi_level_per_eV_per_atom_of_its_element": {"Hg 5d": 0.001, "Au 5d": 0.013, "In 5s": 0.0, "In 5p": 0.0, "S 3p": 0.008}}, "ground_state": {"method": "r²SCAN+rVV10", "program": "our DFT code", "energy_above_hull_meV_per_atom": 106, "magnetic_order": "none"}, "notes_on_the_results": {"notes": ["Part of In 5p lies far down, among the s bands, which pull its lower mark down to −13.5 eV, and can pull its centre too, which comes out at −6.72 eV, so neither is given as a value.", "Within 1.5 eV of the Fermi level the density of states, per eV and atom and averaged over about 0.1 eV, is highest (0.87) at −1.25 eV. It stays above half of that from −1.43 to −0.38 eV. Within 1.5 eV of the Fermi level it is lowest (0.002) at +0.10 eV.", "The remaining notes are on the crystal's structure and ground state.", "The ground state's bands, in r²SCAN+rVV10, touch or overlap only slightly, and that functional can close a real gap."]}, "run_times": {"this_property": ["Our DFT code, r²SCAN+rVV10 single point with density of states (8 atoms, 6×6×6 k-mesh, 13×13×13 k-mesh for the density of states): 16 s on 16 vCPUs (AMD EPYC)."]}}